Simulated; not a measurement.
{"formula": "SrZnOSe", "space_group": "P6_3mc", "property": "phonon spectrum", "method": {"name": "harmonic phonons by finite displacements in r²SCAN", "program": "The DFT code for the forces and phonopy 4.13 for the interpolation, with our own scripts for the force constants and sums", "known_error": "In our tests of r²SCAN on insulators without moments, the highest optical frequency at Γ, without any longitudinal shift, was typically 1.3% from the measured one (91 crystals) and the entropy at 298 K 1.2% (62), with nine in ten within about 6 and 4%, but one soft polar mode was 30% too low."}, "notes": ["The force constants are from frozen waves at 8 distinct wavevectors, on a superlattice that is at least 16 Å across.", "The LO–TO splitting is from Born charges and ε∞ found by perturbation theory with r²SCAN.", "The sums over the modes are given whether or not the crystal survives to each temperature, and leave out anharmonicity and thermal expansion.", "An instability between the calculated wavevectors could be missed, as could a weak one to a uniform strain.", "The Debye temperature is that of a Debye spectrum with the same mean frequency, and can lie far from the usual one, which rests on the sound waves.", "The dispersion's lines are in the reciprocal axes of the conventional cell, and run from Γ up to the wave that doubles the primitive cell. A point with * is interpolated, which is least sure for the lowest branches, and can make a real mode imaginary. At ζ = 0 the longitudinal modes have their shift for that direction.", "The remaining notes are on the crystal's structure and ground state.", "The gap in r²SCAN is typically 20 to 30% too narrow, by our tests."], "values": {"has_imaginary_modes": false, "highest_frequency_cm-1": 604, "optical_frequencies_at_gamma_cm-1": [54, 54, 75, 75, 92, 92, 97, 128, 130, 167, 167, 167, 167, 199, 208, 327, 327, 329, 329, 537, 604], "frequencies_at_zone_boundary_cm-1": {"A": [34, 34, 34, 34, 58, 58, 86, 86, 86, 86, 156, 156, 167, 167, 167, 167, 205, 205, 328, 328, 328, 328, 604, 604], "M": [63, 70, 70, 77, 100, 108, 108, 116, 130, 131, 164, 170, 170, 180, 182, 188, 219, 220, 318, 318, 378, 391, 524, 525], "L": [66, 66, 74, 74, 104, 104, 112, 112, 130, 130, 169, 169, 170, 170, 189, 189, 219, 219, 318, 318, 385, 385, 524, 524]}, "dispersion_cm-1": {"(ζ, 0, 0)": {"ζ = 0": [0, 0, 0, 54, 54, 75, 75, 92, 93, 97, 128, 129, 167, 167, 167, 199, 199, 208, 327, 329, 329, 394, 537, 604], "ζ = 1/8*": [28, 30, 56, 57, 64, 78, 82, 95, 102, 111, 122, 128, 166, 168, 178, 196, 202, 205, 326, 328, 345, 397, 535, 584], "ζ = 1/4": [49, 58, 62, 65, 84, 94, 96, 103, 116, 133, 135, 140, 168, 168, 185, 189, 206, 210, 322, 324, 362, 400, 530, 550], "ζ = 3/8*": [60, 61, 70, 79, 94, 101, 105, 112, 124, 142, 156, 163, 169, 170, 184, 193, 210, 217, 318, 321, 373, 396, 526, 531], "ζ = 1/2": [63, 70, 70, 77, 100, 108, 108, 116, 130, 131, 164, 170, 170, 180, 182, 188, 219, 220, 318, 318, 378, 391, 524, 525]}, "(ζ, ζ, 0)": {"ζ = 0": [0, 0, 0, 54, 54, 75, 75, 92, 93, 97, 128, 129, 167, 167, 167, 199, 199, 208, 327, 329, 329, 394, 537, 604], "ζ = 1/6*": [55, 66, 69, 75, 84, 96, 109, 113, 114, 134, 140, 144, 171, 172, 187, 188, 206, 208, 324, 325, 365, 396, 529, 542], "ζ = 1/4": [60, 82, 89, 89, 93, 101, 119, 128, 135, 141, 156, 162, 175, 177, 186, 190, 210, 210, 325, 326, 373, 385, 523, 524], "ζ = 1/3*": [72, 72, 93, 93, 97, 113, 119, 119, 152, 152, 163, 166, 177, 177, 188, 188, 206, 214, 328, 328, 376, 376, 520, 521], "ζ = 1/2": [63, 70, 70, 77, 100, 108, 108, 116, 130, 131, 164, 170, 170, 180, 182, 188, 219, 220, 318, 318, 378, 391, 524, 525]}, "(0, 0, ζ)": {"ζ = 0": [0, 0, 0, 54, 54, 75, 75, 92, 92, 97, 128, 167, 167, 167, 167, 173, 200, 208, 327, 327, 329, 329, 604, 604], "ζ = 1/8*": [9, 9, 15, 52, 52, 77, 77, 91, 91, 93, 132, 167, 167, 167, 167, 172, 200, 208, 327, 327, 329, 329, 604, 604], "ζ = 1/4*": [17, 17, 29, 47, 47, 80, 80, 83, 90, 90, 139, 167, 167, 167, 167, 168, 202, 207, 327, 327, 329, 329, 604, 604], "ζ = 3/8*": [26, 26, 41, 41, 44, 71, 83, 83, 88, 88, 148, 162, 167, 167, 167, 167, 203, 206, 328, 328, 329, 329, 604, 604], "ζ = 1/2": [34, 34, 34, 34, 58, 58, 86, 86, 86, 86, 156, 156, 167, 167, 167, 167, 205, 205, 328, 328, 328, 328, 604, 604]}}, "density_of_states": {"bin_width_cm-1": 40, "percent_of_modes": [1, 14, 18, 14, 20, 8, 0, 1, 8, 8, 0, 0, 0, 8, 1, 0]}, "mean_frequency_cm-1": 202, "mean_frequency_by_element_cm-1": {"Sr": 130, "Zn": 154, "O": 382, "Se": 142}, "debye_temperature_of_the_mean_frequency_K": 387, "widest_gap_cm-1": 120, "branch_groups": [{"branches": 18, "range_cm-1": [0, 220], "kinetic_energy_percent": {"Se": 33, "Zn": 32, "Sr": 32}}, {"branches": 4, "range_cm-1": [317, 400], "kinetic_energy_percent": {"O": 92}}, {"branches": 2, "range_cm-1": [520, 604], "kinetic_energy_percent": {"O": 87, "Zn": 12}}], "zero_point_energy_meV_per_atom": 37.5, "vibrational_free_energy_meV_per_atom": {"50 K": 37, "100 K": 33, "200 K": 15, "298 K": -14, "600 K": -143, "1000 K": -373}, "vibrational_entropy_J_per_K_mol_atoms": {"50 K": 3.7, "100 K": 11.3, "200 K": 23.6, "298 K": 32.2, "600 K": 48.7, "1000 K": 61.2}, "isochoric_heat_capacity_J_per_K_mol_atoms": {"50 K": 7.3, "100 K": 14.6, "200 K": 20.4, "298 K": 22.5, "600 K": 24.3, "1000 K": 24.7}, "isochoric_specific_heat_at_298_K_J_per_g_K": 0.363, "mean_on_site_force_constant_N_per_m": {"Sr": 110, "Zn": 126, "O": 152, "Se": 106}, "rms_displacement_along_one_axis_at_298_K_Å": {"Sr": 0.099, "Zn": 0.106, "O": 0.099, "Se": 0.094}, "rms_displacement_along_one_axis_at_0_K_Å": {"Sr": 0.043, "Zn": 0.047, "O": 0.059, "Se": 0.043}, "rms_displacement_by_axis_at_298_K_Å": {"Sr": {"c": 0.116, "perpendicular to c": 0.089}, "Zn": {"c": 0.096, "perpendicular to c": 0.111}, "O": {"c": 0.096, "perpendicular to c": 0.101}, "Se": {"c": 0.1, "perpendicular to c": 0.091}}}, "structure": {"cell": {"a": 4.019, "c": 11.812}, "sites": [["Sr", "2b", "1/3", "2/3", 0], ["Zn", "2a", 0, 0, 0.2188], ["O", "2a", 0, 0, 0.059], ["Se", "2b", "1/3", "2/3", 0.298]], "relaxed_in": "r²SCAN", "starting_structure": "a calculated one, made by putting other elements into a structure from the Materials Project or the Crystallography Open Database and relaxing it with the learned potential PET-OMat"}, "ground_state": {"method": "r²SCAN", "program": "dft", "energy_above_hull_meV_per_atom": 0, "magnetic_order": "none"}, "notes_on_the_results": {"notes": ["The optical frequencies at Γ are without the shift of the longitudinal modes, which takes none above the highest.", "The zone's boundary is listed only where a wave doubles the cell. The softest mode there has 34% of its kinetic energy on Sr, 32% on Se and 28% on Zn, and moves the atoms mostly perpendicular to c."]}, "run_times": {"this_property": ["r²SCAN single point, 9 runs (8 atoms, 192 k-points): 20 to 42 s each on 4 vCPUs (AMD EPYC), summing to 5.8 min.", "r²SCAN single point, 48 runs: from 15 s (16 atoms, 96 k-points) to 52 s (32 atoms, 48 k-points) on 16 vCPUs, summing to 23 min.", "r²SCAN DFPT permittivity and Born charges with their ground state (8 atoms, 147 k-points, further k-points of its own for the field's response): 23 s on 16 vCPUs (AMD EPYC).", "phonopy, phonon spectrum and thermal properties from given force constants (8 atoms): 2 s on 4 vCPUs (AMD EPYC).", "phonopy, phonon density of states from given force constants (8 atoms): 2 s on 4 vCPUs (AMD EPYC).", "phonopy, phonon dispersion from given force constants (8 atoms): 1 s on 4 vCPUs (AMD EPYC).", "Together these used 6.7 vCPU-hours."]}}